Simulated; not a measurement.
{"formula": "La2MgMnO6", "space_group": "C2/m", "property": "phonon spectrum", "method": {"name": "harmonic phonons by finite displacements in r²SCAN+U", "program": "Our DFT code for the forces and phonopy 4.13 for the interpolation, with our own scripts for the force constants and sums", "known_error": "In our tests of r²SCAN, 11 of 136 crystals with a measured structure had an imaginary mode, and in 7 crystals whose lowest mode was at 20i to 73i cm⁻¹, VASP's lay within 9 cm⁻¹ of it."}, "notes": ["The force constants are from frozen waves at 8 distinct wavevectors, on a superlattice that is at least 10 Å across.", "Its magnetic state has less symmetry than its space group, as has any distortion that comes with it, which can split modes, and where it makes two kinds of one named point, the softer is listed.", "The LO–TO splitting is from Born charges and ε∞ found by perturbation theory in our DFT code with PBEsol+U, on the crystal as relaxed in PBEsol+U, with a U of 3.9 eV on Mn, so the longitudinal modes and the highest frequency are less sure than the rest.", "The zone's boundary is listed only where a wave doubles the cell.", "The dispersion's lines are in the reciprocal axes of the conventional cell, and run from Γ up to the wave that doubles the primitive cell. A point with * is interpolated, which is least sure for the lowest branches, and can make a real mode imaginary. At ζ = 0 the longitudinal modes have their shift for that direction. A mode with * that lies below the lowest calculated one may be the interpolation's own error. The moments make some equivalent directions unlike. Each line is only one of those, and its indices don't say which.", "A negative frequency is an imaginary one.", "Wavevectors q are in the reciprocal axes of the conventional cell.", "The remaining notes are on the crystal's structure and ground state.", "In our tests on oxides, the gap in r²SCAN with a U missed measured ones by 0.5 eV on average, and was about as often too wide as too narrow.", "r²SCAN+U can choose the wrong magnetic order, or give one to a crystal that really has none."], "caution": "Some of these results are doubtful; see the notes after them.", "structure": {"cell": {"a": 9.481, "b": 5.462, "c": 5.527, "beta": 125.37}, "sites": [["La", "4i", 0.2496, 0, 0.7446], ["Mg", "2a", 0, 0, 0], ["Mn", "2d", 0, 0.5, 0.5], ["O", "4i", 0.2595, 0, 0.1898], ["O", "8j", 0.0376, 0.2573, 0.2979]], "relaxed_in": "r²SCAN+U (U = 1.7 eV on Mn)", "starting_structure": "a calculated one from the Alexandria database"}, "values": {"has_imaginary_modes": true, "most_imaginary_frequency_cm-1": -39, "most_imaginary_at": "q = (1, 0, 0)", "highest_frequency_cm-1": 723, "optical_frequencies_at_gamma_cm-1": [66, 90, 136, 143, 143, 151, 165, 185, 255, 266, 297, 356, 369, 375, 389, 409, 425, 426, 427, 438, 449, 541, 548, 582, 588, 612, 720], "frequencies_at_zone_boundary_cm-1": {"q = (1, 0, 0)": [-39, 77, 105, 117, 139, 148, 166, 187, 203, 229, 261, 271, 311, 326, 343, 350, 356, 366, 371, 395, 447, 468, 501, 507, 551, 584, 592, 614, 640, 703], "q = (1, 0, 1/2)": [79, 98, 110, 116, 117, 124, 147, 173, 192, 206, 241, 265, 275, 341, 341, 356, 358, 375, 398, 406, 412, 432, 511, 521, 538, 538, 586, 593, 710, 718], "q = (1/2, 1/2, 1/2)": [84, 92, 96, 114, 122, 126, 188, 196, 206, 262, 274, 281, 294, 302, 327, 341, 365, 370, 377, 385, 449, 450, 496, 515, 547, 579, 591, 619, 655, 693], "q = (0, 0, 1/2)": [85, 95, 100, 110, 116, 123, 158, 164, 197, 209, 247, 252, 275, 329, 346, 362, 362, 377, 385, 410, 419, 419, 508, 532, 535, 544, 590, 591, 707, 719], "q = (1/2, 1/2, 0)": [92, 94, 108, 111, 126, 134, 176, 182, 203, 213, 266, 274, 312, 330, 340, 354, 356, 363, 395, 419, 425, 442, 487, 500, 528, 539, 585, 604, 707, 712]}, "dispersion_cm-1": {"(ζ, 0, 0)": {"ζ = 0": [0, 0, 0, 66, 90, 136, 143, 143, 151, 185, 230, 255, 266, 297, 368, 369, 389, 405, 409, 426, 427, 437, 449, 483, 541, 548, 588, 611, 674, 720], "ζ = 1/2*": [-44, 74, 111, 112, 116, 125, 152, 161, 171, 191, 246, 274, 289, 320, 349, 365, 368, 382, 383, 412, 443, 465, 475, 488, 550, 562, 586, 603, 671, 719], "ζ = 7/12*": [-45, 81, 106, 115, 124, 132, 154, 168, 183, 194, 253, 275, 293, 325, 340, 363, 366, 377, 378, 408, 445, 466, 484, 490, 550, 569, 585, 603, 667, 717], "ζ = 1": [-39, 77, 105, 117, 139, 148, 166, 187, 203, 229, 261, 271, 311, 326, 343, 350, 356, 366, 371, 395, 447, 468, 501, 507, 551, 584, 592, 614, 640, 703]}, "(0, ζ, 0)": {"ζ = 0": [0, 0, 0, 66, 90, 136, 143, 151, 165, 185, 224, 255, 267, 303, 356, 375, 389, 409, 414, 425, 427, 438, 449, 467, 541, 548, 582, 612, 681, 720], "ζ = 1/2*": [69, 90, 114, 120, 136, 143, 177, 189, 205, 216, 237, 277, 318, 327, 333, 353, 357, 367, 394, 416, 427, 436, 484, 501, 538, 549, 574, 613, 694, 709], "ζ = 1": [-39, 77, 105, 117, 139, 148, 166, 187, 203, 229, 261, 271, 311, 326, 343, 350, 356, 366, 371, 395, 447, 468, 501, 507, 551, 584, 592, 614, 640, 703]}, "(0, 0, ζ)": {"ζ = 0": [0, 0, 0, 66, 90, 136, 143, 143, 151, 168, 240, 255, 266, 297, 356, 369, 385, 409, 411, 426, 427, 432, 449, 512, 541, 548, 588, 596, 687, 720], "ζ = 1/4*": [56, 65, 93, 108, 126, 128, 139, 154, 158, 183, 226, 260, 267, 312, 363, 368, 371, 387, 390, 419, 425, 426, 487, 521, 541, 545, 587, 594, 694, 723], "ζ = 1/2": [85, 95, 100, 110, 116, 123, 158, 164, 197, 209, 247, 252, 275, 329, 346, 362, 362, 377, 385, 410, 419, 419, 508, 532, 535, 544, 590, 591, 707, 719]}}, "density_of_states": {"bin_width_cm-1": 40, "percent_of_modes": [0, 3, 11, 8, 7, 5, 7, 5, 7, 11, 8, 2, 6, 5, 6, 2, 1, 5, 0], "percent_imaginary": 0.1}, "mean_frequency_cm-1": null, "zero_point_energy_meV_per_atom": null, "vibrational_entropy_J_per_K_mol_atoms": null, "isochoric_heat_capacity_J_per_K_mol_atoms": null}, "ground_state": {"method": "r²SCAN+U", "program": "our DFT code", "energy_above_hull_meV_per_atom": 0, "magnetic_order": "antiferromagnetic"}, "notes_on_the_results": {"notes": ["There are imaginary modes at 1 of the 8 wavevectors that were calculated. The lowest calculated mode is 39i cm⁻¹ at the zone-boundary point q = (1, 0, 0). It has 56% of its kinetic energy on La and 44% on O. O moves furthest. So the crystal would distort at 0 K, unless zero-point motion prevents it. Heat can make such a structure stable, which harmonic phonons can't show.", "The optical frequencies at Γ are without the shift of the longitudinal modes, which takes none above the highest.", "The sums over the modes don't count as values, since they need every mode to be real. With every imaginary mode, which is 0.1% of all, taken as a real one of the same size, the sums over the zone give a mean frequency of 344 cm⁻¹, a zero-point energy of 63.9 meV per atom, and at 298 K an entropy of 20.0 and a heat capacity of 19.4 J/(K·mol of atoms). The lowest gap in the spectrum runs from 619 to 640 cm⁻¹.", "The forces are those of its calculated antiferromagnetic order at 0 K."]}, "run_times": {"this_property": ["Our DFT code, r²SCAN+U single point, 151 runs (spin-polarised): from 12 s (20 atoms, 96 k-points) to 49 s (40 atoms, 48 k-points) on 16 vCPUs, summing to 72 min.", "Our DFT code, PBEsol+U single point (20 atoms, 36 k-points, spin-polarised): 14 s on 4 vCPUs (AMD EPYC).", "Our DFT code, PBEsol+U single point (20 atoms, 180 k-points, spin-polarised): 17 s on 16 vCPUs (AMD EPYC).", "Our DFT code, PBEsol+U relaxation (20 atoms, 36 k-points, spin-polarised, 6 steps): 14 s on 16 vCPUs (AMD EPYC).", "Our DFT code, PBEsol+U single point with band energies, 2 runs (20 atoms, 180 k-points, spin-polarised): 21 s (bands at 53 k-points) and 40 s (bands at 154 k-points) on 16 vCPUs (AMD EPYC).", "Our DFT code, PBEsol+U DFPT permittivity and Born charges with their ground state (20 atoms, 64 k-points, further k-points of its own for the field's response, spin-polarised): 48 s on 16 vCPUs (AMD EPYC).", "phonopy, phonon spectrum and thermal properties from given force constants (10 atoms): 5 s on 4 vCPUs (AMD EPYC).", "phonopy, phonon density of states from given force constants (10 atoms): 3 s on 4 vCPUs (AMD EPYC).", "phonopy, phonon dispersion from given force constants (10 atoms): 1 s on 4 vCPUs (AMD EPYC).", "Together these used 20 vCPU-hours."]}}